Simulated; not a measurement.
{"material": "amorphous As₄₂Se₃₅Te₂₃", "nominal_atomic_percent": {"As": 42.0, "Se": 35.0, "Te": 23.0}, "how_its_cells_were_made": "A learned potential (a NEP) cooled 6 melts of about 100 atoms (starting temperature 1200 K) at 0.7 K/ps, under 0.3 GPa, and another, PET-MAD, annealed them. VASP, in r²SCAN+rVV10 without spin, then relaxed each glass's atoms and volume at 0 K. The melts were cooled under a load, which was chosen to bring six trial glasses near their measured densities. So fast a quench leaves more disorder than a real glass has, and the composition may really crystallise or unmix.", "cell": "Number 6 of 6. One cell's values scatter about the glass's.", "atoms_in_the_cell": {"As": 42, "Se": 35, "Te": 23}, "structure": {"method": "A learned potential's quench, last relaxed in r²SCAN+rVV10 by our DFT code.", "cubic_cell_side_angstrom": 14.451, "positions_angstrom": {"As": [[0.77, 11.66, 11.78], [9.7, 12.85, 3.07], [8.11, 0.75, 0.65], [14.18, 10.37, 0.26], [2.72, 0.34, 3.63], [11.78, 6.63, 7.23], [7.89, 11.89, 12.6], [11.71, 6.46, 11.74], [8.64, 1.38, 4.19], [13.25, 12.09, 6.74], [9.46, 8.94, 2.79], [5.57, 1.99, 13.02], [3.69, 1.51, 1.59], [12.21, 7.32, 0.87], [5.46, 4.86, 0.88], [4.8, 14.29, 8.27], [5.05, 8.75, 8.26], [8.82, 2.45, 11.82], [9.58, 13.33, 9.37], [10.61, 14.43, 6.29], [2.96, 5.92, 10.2], [0.07, 11.96, 3.28], [10.16, 9.06, 13.56], [8.49, 8.05, 8.18], [12.21, 3.22, 6.15], [7.67, 2.92, 14.02], [1.14, 9.77, 8.38], [12.89, 5.04, 1.7], [6.31, 8.21, 1.92], [13.98, 5.26, 9.08], [1.66, 4.59, 0.49], [2.56, 1.55, 10.39], [4.21, 6.95, 1.43], [6.39, 5.49, 9.55], [1.35, 3.8, 4.18], [12.0, 4.45, 10.28], [8.32, 7.38, 13.66], [1.95, 9.42, 5.22], [9.03, 10.43, 0.83], [7.35, 2.54, 7.64], [1.18, 13.91, 12.74], [7.36, 4.91, 2.54]], "Se": [[6.11, 0.82, 6.47], [10.35, 2.73, 3.09], [1.13, 4.41, 10.68], [14.45, 11.87, 8.83], [4.29, 4.67, 8.63], [9.84, 0.29, 12.44], [0.6, 5.66, 2.61], [7.3, 6.07, 7.39], [5.9, 7.77, 10.28], [8.17, 3.36, 5.52], [1.93, 10.83, 13.76], [6.25, 14.25, 13.85], [10.48, 4.91, 8.47], [1.15, 9.75, 2.99], [1.66, 13.33, 2.03], [2.68, 0.99, 8.04], [11.72, 13.45, 4.28], [10.78, 12.04, 1.08], [10.08, 8.12, 6.36], [3.94, 3.79, 2.44], [14.26, 8.0, 14.19], [0.81, 12.63, 5.45], [9.25, 10.15, 11.61], [6.82, 1.47, 2.6], [9.09, 10.81, 4.24], [12.09, 5.37, 5.11], [13.8, 4.53, 13.95], [9.39, 12.48, 7.11], [6.67, 1.93, 10.86], [13.04, 11.38, 12.83], [0.31, 0.91, 10.98], [12.65, 14.31, 7.57], [6.66, 6.79, 3.83], [14.11, 3.25, 7.72], [7.04, 9.73, 7.22]], "Te": [[12.1, 8.83, 3.0], [5.4, 12.0, 1.28], [4.8, 13.34, 4.29], [11.7, 1.8, 13.4], [11.72, 1.13, 1.59], [1.27, 2.06, 0.65], [12.04, 8.47, 10.07], [3.59, 13.82, 11.65], [14.1, 8.83, 6.38], [13.91, 2.11, 4.46], [9.13, 6.16, 11.49], [7.2, 12.47, 10.1], [0.33, 8.43, 10.51], [4.05, 10.75, 9.67], [5.19, 10.08, 3.34], [5.77, 10.47, 13.39], [3.61, 7.57, 13.38], [4.22, 5.04, 12.37], [4.19, 12.1, 6.94], [9.37, 5.86, 1.09], [1.5, 5.31, 6.29], [3.19, 7.1, 4.98], [9.55, 1.51, 8.78]]}}, "density": {"method": "The volume that VASP's r²SCAN+rVV10 gave after the learned potential's quench.", "known_error": "It was about 4% under the measured density in 32 chalcogenide glasses and films.", "g_per_cm3": 4.87}, "thermal_conductivity": {"method": "Calculated by the harmonic theory of Allen and Feldman, in r²SCAN+rVV10 without spin, by our plane-wave PAW DFT code. That relaxed the cell's atoms again at its volume, to 0.003 eV/Å, and found its force constants by perturbation theory, at 300 eV and Γ. They were interpolated to 4×4×4 wavevectors, with the long-ranged forces of the Born charges. A mode's diffusivity sums its couplings to the others by the heat flux, and we gave that sum's delta function a Gaussian's standard deviation of 0.35 meV, which is four spacings of the lower half of the modes. The modes have Bose–Einstein statistics, and the structure is frozen at every temperature. Anharmonicity, the long free paths of sound waves, any electrons' heat and a film's interfaces are left out.", "known_error": "It usually reads low, and it failed its check on changes. For about 35 chalcogenide glasses and films at room temperature, it gave a median of about 0.75 of the measured value, and 0.6 to 1.15 for eight in ten. Most bulk selenides read about 0.7, as did Ge₂Sb₂Te₅, the best-measured film, while one laboratory's films and two Te-rich glasses mostly read high. It followed the changes among bulk Ge–Ga–Se glasses, but among like tellurides it did worse than assuming none. Other temperatures are unchecked, and many such glasses soften or crystallise below 600 K.", "cautions": ["Some of these results are doubtful; see the notes after them."], "at_300_k_w_per_m_k": 0.148, "along_x_y_and_z_at_300_k_w_per_m_k": [0.129, 0.142, 0.173], "by_temperature_w_per_m_k": {"100 K": 0.136, "150 K": 0.143, "200 K": 0.146, "250 K": 0.147, "300 K": 0.148, "400 K": 0.149, "500 K": 0.149, "600 K": 0.149}, "notes_on_the_results": {"cautions": ["In this cell, some interpolated modes away from Γ are imaginary, and are left out.", "In this cell, halving or doubling the Gaussian changes the value at 300 K by 14%.", "In this cell, halving or doubling the Gaussian changes the value at 100 K by 15%."]}}, "dielectric_response": {"method": "Perturbation theory in r²SCAN+rVV10 by our DFT code, on one shifted k-point, with the ions' part from the harmonic modes at Γ. One soft mode can dominate that part in a cell.", "known_error": "These weren't checked against measurements, and defect levels in a quenched cell's gap can inflate them. In 99 chalcogenide cells the electronic constant was a median 6% above that of a method in VASP, and the static one 9%. In this cell, the program warned that the k-points may be too few for this response.", "electronic_dielectric_constant": 11.6, "static_dielectric_constant": 16.0, "mean_born_charges_e": {"As": 1.37, "Se": -1.3, "Te": -0.51}}, "run_times": ["r²SCAN+rVV10 relaxation, perturbation theory with a field and Allen–Feldman sums in our DFT code (100 atoms): 1,135 s on 16 vCPUs (AMD EPYC)."]}